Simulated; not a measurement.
{"formula": "CrTa2O6", "space_group": "P4_2/mnm", "property": "magnetic ground state among collinear orders", "method": {"name": "r²SCAN", "program": "dft", "known_error": "On insulators without a U in our tests, it told rightly whether a magnet has a net moment or is an antiferromagnet in 124 of 135, missed measured ordered moments by 0.4 μB on average, and gave an order to 9 of 22 that really have none. Its competing phases and elements may have used any of our builds. Put on one zero, their energies agreed within 0.13 meV per atom in nine of ten, but about one magnetic run in fifty ended in another state."}, "notes": ["The moments are spins alone, and a site's is that within a sphere whose radius is about 0.4 of its atom's shortest bond.", "The values with spin–orbit coupling rest on a further run, with no atom moved and the spins started along c. All the others leave it out.", "r²SCAN puts the magnetic metals Cr, Fe and Co too low in energy beside many of their compounds, so this crystal's energy above the hull may be too high."], "caution": "Some of these results are doubtful; see the notes after them.", "values": {"magnetic_order": "antiferromagnetic", "kind_of_order_is_decided_in_this_method": true, "net_moment_μB_per_formula_unit": 0.0, "site_moments_μB": {"Cr": [2.47, -2.47], "Ta": [0.12, -0.12]}, "with_spin_orbit": {"sizes_of_spin_moments_μB": {"Cr": 2.47}}, "without_it_on_the_same_k_points": {"sizes_of_spin_moments_μB": {"Cr": 2.47}}, "list_of_orders": [{"order": "parallel spins", "energy_meV_per_magnetic_atom": 0}, {"order": "spins opposed in none of the Cr–Cr pairs at 4.70 Å and half at 5.66 Å", "energy_meV_per_magnetic_atom": 0.4}, {"order": "spins opposed in none of the Cr–Cr pairs at 4.70 Å and all at 5.66 Å", "energy_meV_per_magnetic_atom": 5.7}, {"order": "spins opposed in all of the Cr–Cr pairs at 4.70 Å and half at 5.66 Å", "energy_meV_per_magnetic_atom": 9.7}, {"order": "the ground state's order (spins opposed in half of the Cr–Cr pairs at 4.70 Å and half at 5.66 Å)", "energy_meV_per_magnetic_atom": 18.7}]}, "structure": {"cell": {"a": 4.711, "c": 9.044}, "sites": [["Cr", "2a", 0, 0, 0], ["Ta", "4e", 0, 0, 0.3376], ["O", "4f", 0.2963, 0.2963, 0], ["O", "8j", 0.3003, 0.3003, 0.3331]], "relaxed_in": "r²SCAN", "starting_structure": "a calculated one from the Materials Project"}, "ground_state": {"method": "r²SCAN", "program": "dft", "energy_above_hull_meV_per_atom": 16}, "notes_on_the_results": {"notes": ["By their coarse meshes of k-points, the list's energies can be several meV off.", "In r²SCAN+U the crystal comes out ferromagnetic instead.", "Spins are opposed in half of the Cr–Cr pairs at 4.71 Å and in half at 5.62 Å. The spins form (100) layers 2.4 Å apart, two up and two down.", "This is the lowest state found from seven collinear starts. The list's distances and energies, per Cr, are from rougher runs with fewer k-points, on the structure relaxed from parallel spins. With the two compared states relaxed and with the full k-points, this state lies 19.8 meV per Cr below parallel spins. The list leaves out further states, from +24 up.", "This order ends lower than in the list, after a relaxation that strains the crystal by up to 1.3%.", "Without a U, the gap in r²SCAN of a compound with moments on an open d shell can be several times too narrow."]}}